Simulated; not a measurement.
{"film": "amorphous In–Ga–Zn oxide (In:Ga:Zn = 4:1:1)", "defect": "an added O₂ molecule", "series": "O₂ molecules in amorphous In–Ga–Zn oxide (In:Ga:Zn = 4:1:1), from site to site", "method": "Plane-wave PAW DFT in our DFT code, at the one k-point (¼, ¼, ¼) and at the film's own fixed lattice. r²SCAN found the structures, with the middle of a smooth cutoff at 330 eV in the searches and then at 540 eV. HSE06, DD-PBE0 and HISS are single points at those structures, at 510 eV. DD-PBE0 has 1/ε∞ = 0.257 of exact exchange, by the film's calculated ε∞, and HISS is a double range-separated hybrid. An even number of electrons was relaxed without spin, and then tested for a lower magnetic state in r²SCAN, but not in the hybrids. \"HSE06, relaxed\" is no single point, but has each structure converged again in HSE06. At each charge DFT relaxed starting structures about the site. Where a first round of those gave a form of the wanted sort, with an even number of electrons, a learned potential proposed more. The lowest form of that sort was taken, which needn't be the lowest in the cell. Where hops were searched, it then settled, step by step, into any lower minimum that it reaches with its charge kept, either over less than 0.2 eV or, if that minimum is no hop away, by a way no higher than its lowest hop. The film wasn't annealed about it. The two added O stay bonded: as a molecule at 0, a superoxide at −1 and a peroxide at −2. Unlike other even forms, the molecule was relaxed with spin, as a triplet, and has to keep at least 1.4 of its spin of 2 on its own atoms. Two separate added O may lie lower, and so may the charge −4, as two oxide ions. The first starts lay within about 3.5 Å of the chosen O, and were followed wherever they relaxed to. No dispersion correction was added, which would lower a molecule's energy in the film. Its turning and rattling are treated as harmonic vibrations, which is crude in a wide void. A formation energy has the Fermi level at the same method's conduction edge, counts O from ½O₂ at rest, and has Kumagai and Oba's correction for a charge's images. A level (q/q′) is the Fermi level at which those charges' lowest forms tie. Unless they say otherwise, levels are counted from the same method's conduction edge in the perfect cell, with its atoms at rest, so a positive one is in the band. The valence edge is that cell's highest filled level, and a level under it means that the holes would rather be in the band. Two charges' forms may lie at different places, and what is calculated from both then includes the energy of that move. The edges are from a 2×2×2 mesh through Γ. Electrons that spread over more than a quarter of the atoms are the band's, and give no value. Atoms' charges and spins, lengths and harmonic wavenumbers are r²SCAN's, the last with all but the defect's own atoms held. A free energy adds the ideal gases, those atoms' modes and an O₂'s spin states, less the chosen O's three modes for each O of the film that those atoms include or replace, and no other change in the film's vibrations or edges. To see whether the glass itself had relaxed, each of r²SCAN's forms was undone and relaxed, which can miss a gain. A form one hop away wasn't, and may include one. It's the end of a hop that was recorded, and others may end lower. In, Ga and Zn count as bonded to O, F or N within 2.65, 2.35 and 2.5 Å, and to Cl within 0.35 more. Two anions are bonded within 2.1 Å, or 2.3 with Cl. A metal's count of O leaves out an added O₂. Its bond to O is broken or made if it passes that length by 0.15 Å on both sides. Coordinates are in Å from the middle of the defect's anions, or from the O that has most of a lone hole, as are a form's distances to the chosen site and to other forms. The film's change leaves out any atom that is added or taken out, with its bonds.", "film's_making": "The film is modelled by 7 cubic, periodic and stoichiometric cells of 174 atoms, with no surface and no hydrogen of their own. A learned potential cooled each from a melt, at 10 K/ps from 1,900 to 700 K, at no pressure. 1 more of this film's cells was dropped for beginning to crystallise. r²SCAN relaxed the cells to zero pressure, though a cube keeps a shear stress of about 1 GPa, and aged them: it put a vacancy (neutral, and +2) or a proton at each O, or a hydride beside each metal atom, relaxed, undid that and relaxed again, and kept any form that was over 0.04 eV lower with no O–O or metal–metal bond. A wider search can still find lower ones. A sputtered or ALD film isn't made so, and its structure may differ.", "known_errors": "At 30 sites of ten such defects in three compositions, r²SCAN's search was repeated with up to twice the starts and other random shakes. Of their 55 forms, 51 kept their energy within 0.05 eV. The other four differed by 0.3 to 0.5 eV (20 to 35% of r²SCAN's mean gap), two each way, so a search can miss a lower form. In cells four times as large, relaxed again in r²SCAN at the lower cutoff and with no new search, 55 formation energies moved by 0.13 eV, and 39 levels by 0.12 (root mean squares; both about 9% of that gap). Those of charged added O, of two holes and of two trapped electrons moved by up to 0.5. At the same structures, 16 r²SCAN levels differed in VASP by 0.04 eV, and 47 formation energies by 0.08 (root mean squares; 3 and 6% of that gap). From each method's conduction edge, 27 two-electron levels of added O, and of N, F or Cl in an O's place, lay on average 0.60 eV higher in r²SCAN than in the RPA with G₀W₀'s edge, and 0.42 higher in HSE06 (20 and 14% of G₀W₀'s gap). DD-PBE0's and HISS's differed from the RPA's by 2 and 4% of it (root mean squares).", "lab_check": "No energy or level of this defect in an amorphous film was compared with a measurement, so those and their trends with composition are unchecked. We found no sound measured energy of a peroxide of In, Ga or Zn. In crystals, the enthalpies of making Li₂O₂, SrO₂ and BaO₂ from their metals' oxides and O₂ were compared with measured ones, at 298 K and with r²SCAN's harmonic modes. HSE06's were too high by 0.29 eV for each added O (a root mean square; 49% of their size), which misses our bar of 0.2 eV, DD-PBE0's by 49%, HISS's by 41% and r²SCAN's by 27%. HSE06's changes between metals were off by 17% of the measured changes, within our bar of 50%. HSE06's gap of amorphous InGaZnO₄ is 21% under measured ones, and DD-PBE0's and HISS's are 8 to 9% over.", "cell": {"atoms": "In48 Ga12 Zn12 O102", "side_Å": 13.23, "film's_density_g/cm³": 6.37}, "site": "cell 2, site 165, an O that was chosen beside its cell's widest void", "cell's_gap_eV": {"r²SCAN": 1.15, "HSE06": 2.21, "DD-PBE0": 2.96, "HISS": 3.09, "HSE06, relaxed": 2.27}, "calculated_static_permittivity_in_the_correction": 14.0, "charges": [{"charge": "0", "starting_structures": "28, of which 3 shared their charge with a band, or had another spin on the molecule", "it_is": "a triplet O₂ molecule", "bonds": ["O–O at 1.206 Å"], "its_anions": [{"atom": "O", "its_metals_(and_how_many_O_each_has)": "none", "Bader_charge_e": -0.08, "spin": 0.89}, {"atom": "O", "its_metals_(and_how_many_O_each_has)": "none", "Bader_charge_e": -0.03, "spin": 0.94}], "from_the_chosen_site_Å": 2.4, "film's_change": {"furthest_move": "O by 0.25 Å"}, "its_own_atoms'_wavenumbers_cm⁻¹": [1560, 218, 200, 188, 155, 114], "formation_energy_eV": {"r²SCAN": 0.8, "HSE06": 1.19, "DD-PBE0": 1.16, "HISS": 1.02, "HSE06, relaxed": 1.17}, "to_add_for_a_free_energy_eV": {"against": "0.2 bar of O₂", "100 °C": 0.65, "250 °C": 0.89}}, {"charge": "−1", "starting_structures": "14", "it_is": "a superoxide ion", "bonds": ["O–O at 1.337 Å"], "its_anions": [{"atom": "O", "its_metals_(and_how_many_O_each_has)": "Zn at 2.09 Å (3 O), In at 2.35 Å (5 O)", "Bader_charge_e": -0.39, "spin": 0.42}, {"atom": "O", "its_metals_(and_how_many_O_each_has)": "Ga at 1.96 Å (3 O), In at 2.46 Å (5 O)", "Bader_charge_e": -0.48, "spin": 0.37}], "from_the_chosen_site_Å": 4.31, "film's_change": {"furthest_move": "O by 1.43 Å", "move_over_0.5_Å": "3 O and 1 Ga", "bonds_broken": "2 Ga–O and 1 Zn–O", "bonds_made": "2 In–O"}, "its_own_atoms'_wavenumbers_cm⁻¹": [1091, 500, 340, 274, 222, 144], "formation_energy_eV": {"r²SCAN": 0.52, "HSE06": 0.79, "DD-PBE0": 0.43, "HISS": 0.13, "HSE06, relaxed": 0.73}, "of_which_the_images'_correction_in_r²SCAN_eV": 0.09, "to_add_for_a_free_energy_eV": {"against": "0.2 bar of O₂", "100 °C": 0.72}}, {"charge": "−2", "starting_structures": "40", "it_is": "a peroxide ion", "bonds": ["O–O at 1.490 Å"], "its_anions": [{"atom": "O", "its_metals_(and_how_many_O_each_has)": "Zn at 2.13 Å (4 O), In at 2.29 Å (5 O), In at 2.39 Å (4 O)", "Bader_charge_e": -0.7}, {"atom": "O", "its_metals_(and_how_many_O_each_has)": "Ga at 1.89 Å (3 O), In at 2.29 Å (5 O)", "Bader_charge_e": -0.75}], "from_the_chosen_site_Å": 4.48, "film's_change": {"furthest_move": "O by 1.44 Å", "move_over_0.5_Å": "4 O", "bonds_broken": "2 In–O and 2 Ga–O", "bonds_made": "2 In–O"}, "its_own_atoms'_wavenumbers_cm⁻¹": [884, 538, 362, 319, 289, 232], "highest_filled_Kohn–Sham_level,_where_it's_over_the_valence_edge_and_lies_at_the_defect,_from_the_conduction_edge_eV": {"HSE06, relaxed": -1.84}, "formation_energy_eV": {"r²SCAN": -0.01, "HSE06": 0.1, "DD-PBE0": -0.58, "HISS": -0.92, "HSE06, relaxed": 0.04}, "of_which_the_images'_correction_in_r²SCAN_eV": 0.35, "to_add_for_a_free_energy_eV": {"against": "0.2 bar of O₂", "100 °C": 0.76}}], "between_the_charges'_forms_in_r²SCAN_Å": {"0 and −1": 3.0, "0 and −2": 3.3, "−1 and −2": 0.2}, "levels_from_the_conduction_edge_eV": {"(0/−2)": {"r²SCAN": -0.4, "HSE06": -0.54, "DD-PBE0": -0.87, "HISS": -0.97, "HSE06, relaxed": -0.57}, "(0/−1)": {"r²SCAN": -0.28, "HSE06": -0.4, "DD-PBE0": -0.73, "HISS": -0.89, "HSE06, relaxed": -0.44}, "(−1/−2)": {"r²SCAN": -0.53, "HSE06": -0.69, "DD-PBE0": -1.02, "HISS": -1.05, "HSE06, relaxed": -0.69}}, "correlation_energy_U,_the_second_electron's_level_less_the_first's_eV": {"r²SCAN": -0.25, "HSE06": -0.29, "DD-PBE0": -0.29, "HISS": -0.16, "HSE06, relaxed": -0.25}, "stablest_of_these_charges_at_the_conduction_edge,_before_any_hop": {"r²SCAN": "−2", "HSE06": "−2", "DD-PBE0": "−2", "HISS": "−2", "HSE06, relaxed": "−2"}, "those_methods_agree_on_it": true, "note_on_the_runs": "A run of rough relaxations has up to four, with the time of all and the steps of the longest.", "run_times": ["rough r²SCAN relaxations of a search, in our DFT code, 8 runs (174 to 176 atoms): 57 to 1,812 s each on 8 vCPUs (AMD EPYC, Intel Xeon).", "rough r²SCAN relaxations of a search, in our DFT code, 29 runs (174 to 176 atoms): 104 to 2,281 s each on 4 vCPUs (AMD EPYC, Intel Xeon).", "relaxations with a learned potential, and not DFT, 2 runs (176 atoms): 7 to 11 s each on one shared H100.", "r²SCAN relaxation and single point, in our DFT code (176 atoms): 1,257 s on 16 vCPUs (Intel Xeon).", "single points in HSE06, DD-PBE0, HISS, with the search for lower states, in our DFT code, 3 runs (176 atoms): 54 to 157 s each on one H100.", "HSE06 relaxation and single point, in our DFT code, 3 runs (176 atoms): 45 to 65 s each on one H100.", "r²SCAN force constants by finite differences, in our DFT code, 4 runs (174 to 176 atoms): 295 to 2,959 s each on 8 vCPUs (AMD EPYC, Intel Xeon).", "r²SCAN relaxation and single point, in our DFT code, 5 runs (174 to 176 atoms): 250 to 722 s each on 8 vCPUs (AMD EPYC, Intel Xeon).", "the molecule O₂ in each method, in our DFT code (2 atoms): 58 s on one H200.", "single points in HSE06, DD-PBE0, HISS, with the search for lower states, in our DFT code (174 atoms): 53 s on one H200.", "HSE06 relaxation and single point, in our DFT code (174 atoms): 22 s on one H200.", "single points in r²SCAN, HSE06, DD-PBE0, HISS, with the search for lower states, in our DFT code (174 atoms): 131 s on one H200.", "single points in HSE06, with the search for lower states, in our DFT code (174 atoms): 41 s on one H200."]}